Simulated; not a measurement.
{"formula": "MnAlF5", "space_group": "Cmcm", "property": "surface energy and band edges", "of": {"face": "(0 0 1)", "termination": "half a plane of Mn, with 2 F at 1.10 Å beneath it as cut"}, "method": {"name": "r²SCAN+U (U = 1.7 eV on Mn) on a slab, with HSE06 for the band edges that are marked so", "program": "dft", "known_error": "Magnets with a gap are untested, and on ten faces of other crystals ionisation energies were on average 0.8 eV too low in r²SCAN and 0.4 eV off in HSE06, and up to 1.7 and 1.1 too low. No slab in those tests had a U."}, "notes": ["The slab was started in the crystal's magnetic order, and no other was tried at the face.", "The moments are sizes, for each element's outermost atoms, however deep those lie. Each is within a sphere whose radius is about 0.4 of its atom's shortest bond, so a change in that bond at the face changes the value by that alone.", "The cut leaves half of one plane on each side, and a face that ends in a whole plane can have very different values.", "The cut breaks 16.9 Mn–F (2.03 to 2.22 Å) bonds per nm², for the two new faces together.", "With a U, the d or f electrons at a face may have several states, and no other was sought.", "The slab is bare and stoichiometric. A learned potential (PET-OMat) chose its cut and starting positions, from which r²SCAN+U relaxed it, with its middle held. A reconstruction may have been missed.", "The remaining notes are on the crystal's structure and ground state.", "In our tests on five chlorides and bromides, the gap in r²SCAN with a U was up to 1.5 eV too narrow. We have tested no fluoride, whose gap may be several eV too narrow.", "r²SCAN+U can choose the wrong magnetic order, or give one to a crystal that really has none."], "caution": "Some of these results are doubtful; see the notes after them.", "structure": {"cell": {"a": 3.59, "b": 9.897, "c": 9.52}, "sites": [["Mn", "4a", 0, 0, 0], ["Al", "4c", 0, 0.2952, 0.25], ["F", "4c", 0, 0.8079, 0.25], ["F", "8f", 0, 0.1712, 0.1165], ["F", "8f", 0, 0.4279, 0.1154]], "relaxed_in": "r²SCAN+U (U = 1.7 eV on Mn)", "starting_structure": "a measured one from the Crystallography Open Database", "slab": {"atoms": 84, "thickness_A": 28.6, "surface_cell": {"a": 5.26, "b": 7.18, "gamma": 70.1}}}, "values": {"surface_energy_J_per_m2": 0.7, "ionisation_energy_eV": 7.59, "electron_affinity_eV": 2.69, "ionisation_energy_hse06_eV": 8.41, "electron_affinity_hse06_eV": 2.32, "gap_at_face_eV": 4.9, "tensile_surface_stress_averaged_over_directions_N_per_m": 1.0, "outer_atoms_move_out_from_slab_middle_A": {"Mn": -1.48}, "moment_within_spheres_of_topmost_atoms_μB": {"Mn": 4.09}, "their_moment_within_spheres_in_the_crystal_μB": {"Mn": 4.19}}, "ground_state": {"method": "r²SCAN+U", "program": "dft", "energy_above_hull_meV_per_atom": 12, "magnetic_order": "antiferromagnetic"}, "notes_on_the_results": {"notes": ["Relaxing moves Mn atoms by up to 1.8 Å, so the values are of a face that has rearranged, and may no longer end as it was cut.", "Another cut of this face gives 0.83 J/m²."]}, "run_times": {"this_property": ["The learned potential PET-OMat, first guess at the structure, which DFT may not use (28 atoms): 11 s on 4 vCPUs (Intel Xeon).", "The learned potential PET-OMat, screening and relaxations of candidate slabs, 5 runs: from 14 s (at most 96 atoms) to 15 min (at most 200 atoms, 6 faces) on 16 vCPUs, summing to 26 min.", "r²SCAN+U relaxation in a fixed cell, 7 runs (spin-polarised, cell with vacuum): from 87 s (56 atoms, 12 k-points, 6 steps) to 3.9 min (168 atoms, 2 k-points, 9 steps) on 16 vCPUs (AMD EPYC), summing to 17 min.", "r²SCAN+U single point, 13 runs (spin-polarised): from 9 s (28 atoms, 36 k-points) to 2.5 min (168 atoms, 6 k-points, cell with vacuum) on 16 vCPUs (AMD EPYC), summing to 12 min.", "r²SCAN+U single point with band energies, 3 runs (84 atoms, 12 k-points, spin-polarised, cell with vacuum): from 2.7 min (bands at 18 k-points) to 3.6 min (bands at 29 k-points) on 16 vCPUs (AMD EPYC), summing to 9.7 min.", "r²SCAN+U single point with band energies, 2 runs (28 atoms, bands at 1 k-point, spin-polarised): 15 s (18 k-points) and 17 s (24 k-points) on 4 vCPUs (AMD EPYC).", "HSE06 single point (28 atoms, 18 k-points, spin-polarised): 25 s on 16 vCPUs (AMD EPYC).", "HSE06 single point, 3 runs (56 atoms, 6 k-points, spin-polarised, cell with vacuum): 26 to 33 min each on 16 vCPUs (AMD EPYC), summing to 90 min.", "Together these used 41 vCPU-hours.", "These runs were for 4 cuts of its faces together."]}}